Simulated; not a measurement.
{"formula": "Ti5TaAl2", "space_group": "Pbam", "property": "magnetic moments under pressure", "method": {"name": "r²SCAN, from cells of slightly less and more volume with the shape and atoms relaxed, at 0 K", "program": "dft", "known_error": "In our tests of r²SCAN on three strongly magnetic metals, the net moment's fall with pressure was within 12% of the measured one in two of them, but three times too small in YFe₂, and in 29 crystals whose d ln m/d ln V was 1 or more, another meta-GGA found no magnetic order in half, and typically differed by a factor of two in the rest."}, "notes": ["The values leave out spin–orbit coupling."], "caution": "The crystal's structure or ground state is in some doubt; see the notes after the results.", "values": {"log_moment_slope_with_log_volume": 14.5, "hydrostatic_bulk_modulus_GPa": 122}, "structure": {"cell": {"a": 5.733, "b": 11.464, "c": 4.052}, "sites": [["Ti", "2a", 0, 0, 0], ["Ti", "4g", 0.0071, 0.2494, 0], ["Ti", "4h", 0.2438, 0.6249, 0.5], ["Ta", "2c", 0, 0.5, 0], ["Al", "4h", 0.2446, 0.8748, 0.5]], "relaxed_in": "r²SCAN", "starting_structure": "a calculated one from the Alexandria database"}, "ground_state": {"method": "r²SCAN", "program": "dft", "energy_above_hull_meV_per_atom": 39, "magnetic_order": "antiferromagnetic", "kind_of_order_is_decided_in_this_method": false}, "notes_on_the_results": {"notes": ["With 2% less and more volume (steps of 0.02 in ln V), and the shape and atoms relaxed, in the same magnetic order, the pressure changes by +2.53 and −2.35 GPa, which is a bulk modulus of 122 GPa. Each 1% of volume changes a by 0.37%, b by 0.35% and c by 0.28%.", "The integral of the spin density's size, which is 0.19 μB per atom, changes by −32.35% when squeezed and by +25.58% when stretched, so d ln m/d ln V is 14.48.", "The remaining notes are on the crystal's structure and ground state.", "The magnetic order is undecided, since the lowest states are too close to rank with confidence. Only some starts reach its moments, and DFT often gives such a metal moments that the real one lacks, so this one's may not be real."]}, "run_times": {"this_property": ["r²SCAN relaxation in a fixed cell, 10 runs (32 atoms, 180 k-points, spin-polarised): from 63 s (1 step) to 5.5 min (3 steps) on 16 vCPUs (Intel Xeon), summing to 29 min."]}}